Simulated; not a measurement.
{"formula": "CuGeO3", "space_group": "Pmma", "property": "the electronic and static permittivities, Born charges and optical vibrations at Γ", "method": {"name": "the dielectric response, starting from the crystal as relaxed in BLYP", "program": "our DFT code", "run_in": "BLYP", "as_run": ["Our DFT code calculated the response to a field and the vibrations at Γ by perturbation theory in BLYP, for the relaxed crystal, in its magnetic order."], "by_quantity": ["birefringence: BLYP, of the electrons alone, at long wavelengths; in size", "refractive index: BLYP, of the electrons alone, at long wavelengths"], "in_general": "Perturbation theory gives the electronic permittivity and, except in most magnets, the Born charges. Where it can't take the ground state's functional, another stands in. Harmonic vibrations give the ions' part. Against measurements, r²SCAN's electronic permittivity was typically 5% off (HSE06's 2%), at worst 31% high or 66% low, and the top frequency 3%. Across 120 crystals, r²SCAN's static permittivity was typically 4% off below 20, and 21% above. Our DFT code gives the electrons' response and force constants. A repeat uses VASP. Our own scripts take slopes where runs give only forces or Berry phases, impose symmetry and sum rules, find the modes, and apply Gonze and Lee's formulas.", "caveats": ["In our tests r²SCAN's ε∞ was 7% above measurement in GaAs, but 29% in Cu₂O, whose band edge has d states."]}, "notes": ["Our DFT code calculated the response to a field and the vibrations at Γ by perturbation theory in BLYP, for the relaxed crystal, in its magnetic order."], "caution": "Some of these results are doubtful; see the notes after them.", "structure": {"cell": {"a": 10.131, "b": 3.012, "c": 6.238}, "sites": [["Cu", "2a", 0, 0, 0], ["Ge", "2f", 0.25, 0.5, 0.2689], ["O", "2e", 0.25, 0, 0.4273], ["O", "4j", 0.1036, 0.5, 0.1086]], "relaxed_in": "BLYP", "starting_structure": "a measured one from the Crystallography Open Database"}, "values": {"electronic_permittivity": 4.29, "static_permittivity": 5.9, "refractive_index": 2.072, "birefringence": 1.049, "lowest_optical_vibration_at_Γ_in_cm⁻¹": 18, "highest_vibration_at_Γ_without_the_longitudinal_shift_in_cm⁻¹": 770, "highest_vibration_at_Γ_with_the_longitudinal_shift_in_cm⁻¹": 770}, "notes_on_the_results": {"notes": ["Electronic permittivity ε∞, with the ions held: 4.22 along a, 6.44 along b and 2.22 along c, with a mean of 4.29. Well below the gap and above the vibrations, the mean gives a refractive index of 2.072, and the birefringence is 1.049. Light that passes straight through the layers has indices of 2.055 and 2.538, which differ by 0.483. In BLYP, whose gaps are usually too narrow, the least direct gap is only 1.02 eV, so the index and the figures that follow from it may be too large. In our tests r²SCAN's ε∞ was 7% above measurement in GaAs, but 29% in Cu₂O, whose band edge has d states.", "Born charges in e, as means over directions: Cu +1.58 (principal values +0.47, +1.82 and +2.45), Ge +3.15 (principal values +1.93, +3.57 and +3.94), O1 −1.69 (principal values −2.75, −1.25 and −1.08), O2 −1.52 (principal values −2.39, −1.63 and −0.53).", "Static permittivity, with the ions free and the cell held: 6.89 along a, 8.24 along b and 2.70 along c, with a mean of 5.94. For a field straight across the layers it is 2.70. Of the 1.65 that the ions add to the mean, 0.40 comes from the vibration at 517 cm⁻¹ (kinetic energy 74% O and 24% Cu), 0.37 from that at 246 cm⁻¹ (58% O and 41% Cu) and 0.32 from that at 661 cm⁻¹ (86% O and 12% Ge). The polar vibrations' mean frequency, weighted by what each adds and taken over inverse squares, is 355 cm⁻¹. That leaves out those under 203 cm⁻¹, which together add only 0.05.", "Optical vibrations at Γ, without the longitudinal shift, run from 18 to 770 cm⁻¹, and number 27. The lowest one's kinetic energy is 56% Cu and 40% O, and the highest one's 88% O and 12% Ge. With the field that a long polar wave brings, the polar vibrations reach 749 cm⁻¹ at most, so the highest frequency is still the 770 of one that isn't polar.", "The lowest frequency is too near zero to tell whether the crystal would distort, since for such a vibration a real one under 20 cm⁻¹ can't be told from an imaginary one."], "on_the_method": {"caveats": ["In BLYP, whose gaps are usually too narrow, the least direct gap is only 1.02 eV, so the index and the figures that follow from it may be too large.", "The lowest frequency is too near zero to tell whether the crystal would distort, since for such a vibration a real one under 20 cm⁻¹ can't be told from an imaginary one.", "Its layers, chains or molecules are all but unbound in this functional, so its volume probably depends on where the relaxation stopped."]}}, "run_times": {"this_calculation": ["Our DFT code, BLYP DFPT Γ-point phonons, permittivity and Born charges with their ground state (20 atoms, 75 k-points, 144-point k-mesh for the field's response in a reduced basis, spin-polarised): 16 min on 16 vCPUs (AMD EPYC)."]}}